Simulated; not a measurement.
{"film": "amorphous In–Ga–Zn oxide (In:Ga:Zn = 2:1:1)", "defect": "one H in an oxygen vacancy", "method": "Plane-wave PAW DFT in VASP 6.6.1, with the potentials In_d, Ga_d_GW, Zn, O and H, at 450 eV, in a periodic amorphous cell of about 72 metal atoms, made self-consistent at the one k-point (¼, ¼, ¼). Each run begins with a rough one in PBEsol, which in a charged cell gives a BRMIX warning, as it starts from neutral atoms. Every run is a single point at a structure that r²SCAN relaxed in our DFT code, in a cell that a learned potential had quenched. A defect's structure is a minimum from a search about one site. It needn't be the lowest there, nor its charge the stable one. The cell has one defect for about 100 O, and a uniform background cancels any charge. Its O are matched to the perfect film's by the least movement, which also names any vacant site, and a distance from the defect is from the nearest of that site and its H. r²SCAN and LAK are meta-GGAs, and HSE06 is a screened hybrid. A shift is a core electron's binding energy, as XPS sees it, less its element's mean in the perfect cell. An initial-state shift has no hole, and is that of the depth of r²SCAN's 1s level, for the metals too. A shift with the hole comes from the cost in total energy of taking an electron from one atom's O 1s, In 3d, Ga 2p or Zn 2p shell and out of the cell, while the valence electrons relax, without spin, and the atoms and the other core electrons are held. That cost less the 1s level's depth is set against its mean over eight O, or two atoms of that metal, drawn at random from the perfect cell, and the difference is added to the initial-state shift. A defect's cell is aligned with the perfect one on the levels of the half of the atoms that lie furthest from the defect. The atoms described are any hydroxyl's O, the nearest metal to any H on metal and, where electrons are trapped, the nearby metal or pair of metals whose spheres gain most s electrons in r²SCAN. Beside an H, those must also match the metals that hold the electrons in our DFT code. If that leaves no O or no metal, the most changed one is added, which is that within 4 Å whose 1s level the defect moves most, up or down. In, Ga and Zn count as bonded to O within 2.65, 2.35 and 2.5 Å, and to H within 2.45, 2.2 and 2.25, and H to O within 1.3.", "film's_making": "The film is modelled by 8 cubic, periodic and stoichiometric cells of 171 atoms, with no surface and no hydrogen of their own. A learned potential cooled each from a melt, at 10 K/ps from 1,900 to 700 K, at no pressure. r²SCAN relaxed the cells to zero pressure, though a cube keeps a shear stress of about 1 GPa, and aged them: it put a vacancy (neutral, and +2) or a proton at each O, or a hydride beside each metal atom, relaxed, undid that and relaxed again, and kept any form that was over 0.04 eV lower with no O–O or metal–metal bond. A wider search can still find lower ones. A sputtered or ALD film isn't made so, and its structure may differ.", "known_errors": "An initial-state shift can have the wrong sign beside a defect: in our first 450 or so defects, r²SCAN's hole added 0.4 to 1.0 eV at a hydroxyl, and took 0.3 to 1.0 eV from a metal with trapped electrons, 0.2 ± 0.1 from a hydride's metal and 0.1 ± 0.2 from an O beside a vacancy. Beside a charged defect that was alone, with no free carriers, the shifts would be roughly 0.2 eV higher for each positive charge and lower for each negative one, which can be 100% of them, and that isn't added. The few drawn atoms leave the zero of the shifts with a hole unsure by about 0.04 eV, or 8% of a shift of 0.5 eV. In five defects' cells, a cutoff of 600 eV or four k-points moved r²SCAN's shifts by at most 0.01 eV, or 2% of their mean size. Between gases, such shifts were within about 5% of those of PySCF with all electrons, though each metal had only two or three gases. No larger cell was tried, and no second code has repeated a film.", "lab_check": "Against hydroxyls' measured O 1s shifts in eight crystalline hydroxides and oxyhydroxides, r²SCAN's were 14% (0.16 eV) off on average, mostly too small, which passes our bar of 25%. LAK's and HSE06's were 12% off. In amorphous InGaZnO₄, ZnGa₂O₄ and ZnAl₂O₄, seven separations of O 1s from a metal's line, less the same in that metal's own oxide, were 92% (0.23 eV) off in r²SCAN, which misses that bar, though the sources themselves scatter by 0.1 to 0.3 eV. The shifts of metal–metal bonds in GaSe and InSe had the right sign and were 33% too small, but are too few for a test. No shift at a vacancy or a hydride was checked.", "series": "XPS shifts: single H atoms in oxygen vacancies in amorphous In–Ga–Zn oxide (In:Ga:Zn = 2:1:1)", "cell": {"name": "cell 3, site 146", "atoms_with_no_defect": "In36 Ga18 Zn18 O99", "side_Å": 13.0, "film's_density_g/cm³": 6.1}, "charge": "+1", "hydrogen_is": "H on metal", "metals_about_the_vacant_site_in_the_perfect_film": "InGaZn", "atoms_within_4_Å_of_the_defect_or_described_below,_by_their_numbers_in_this_cell,_xyz_in_Å": "the vacant site: -0.31 -0.17 0.19; H 170: 0.00 0.00 0.00; Zn 64: 1.09 -0.39 1.17; In 4: -0.87 1.81 -0.39; Ga 46: -1.53 0.55 2.26; O 161: -2.58 0.89 0.55; O 102: -1.59 -2.56 0.20; O 141: 0.19 0.10 2.96; O 112: -0.65 2.27 1.76; O 135: 2.80 0.49 0.82; Ga 44: -1.24 -2.38 -1.57; O 136: -0.82 1.47 -2.46; O 128: 0.99 -2.26 1.94; O 147: 1.02 2.79 -0.58; O 84: 2.18 0.74 -2.21; O 159: -2.48 -1.12 2.56; O 83: 0.10 -1.85 -2.84; O 76: -2.60 -1.25 -2.24; Zn 62: -3.67 0.17 -1.11; Ga 42: 0.92 1.75 -3.08; O 90: 2.80 -2.26 -0.94; Zn 56: -0.53 -3.67 1.45; In 34: 3.10 2.01 -0.71; Zn 70: 1.98 -3.16 0.59; In 9: 2.20 -1.44 -2.80; In 18: -3.65 -2.15 0.91", "about_this_form": ["The film doesn't go back once this defect is undone, so its changes include a lasting rearrangement."], "atoms": [{"line": "O 1s of atom 161", "is": "the most changed O within 4 Å", "neighbours_(and_how_many_O_each_metal_has)": "Ga at 1.98 Å (5 O), Ga at 2.04 Å (5 O), Zn at 2.11 Å (4 O), In at 2.15 Å (5 O)", "from_the_defect_Å": 2.53, "in_the_perfect_film": "Ga at 1.84 Å (4 O), Zn at 1.94 Å (4 O), In at 2.03 Å (6 O)", "moved_from_there_Å": 0.6, "initial-state_shift_in_r²SCAN_eV": 0.37, "of_which_the_change_from_the_perfect_film_eV": 0.9, "shift_with_the_hole_eV": {"r²SCAN": 0.38, "LAK": 0.38, "HSE06": 0.37}}, {"line": "Zn 2p of atom 64", "is": "the nearest metal to an H on metal", "neighbours": "O at 1.95, 2.03 and 2.05 Å; H at 1.65 Å; nearest metal Zn at 2.97 Å", "from_the_defect_Å": 1.65, "in_the_perfect_film": "O at 1.86, 1.91, 1.98 and 2.11 Å; nearest metal Zn at 2.72 Å", "moved_from_there_Å": 1.36, "initial-state_shift_in_r²SCAN_eV": 0.6, "of_which_the_change_from_the_perfect_film_eV": 0.55, "shift_with_the_hole_eV": {"r²SCAN": 0.32, "LAK": 0.33, "HSE06": 0.33}}], "other_atoms_within_4_Å": {"columns": "the atom (and its neighbours), its distance from the defect in Å, its initial-state shift in r²SCAN, and the change in that from the perfect film, in eV", "rows": ["In 4 (5 O and 1 H, was 6 O) 2.04 -0.02 0.67", "Ga 46 (5 O) 2.51 0.47 0.30", "O 102 (InGaZn, was InGa2Zn) 2.71 -0.09 -0.28", "O 141 (In2GaZn, was In3Ga) 2.82 0.39 0.16", "O 112 (In3Ga, was In4) 2.92 -0.27 0.13", "O 135 (InGaZn2) 2.96 0.03 0.36", "Ga 44 (4 O) 2.97 0.51 0.09", "O 136 (InGaZn) 2.99 0.23 0.44", "O 128 (InZn3, was InGaZn2) 3.02 0.23 -0.07", "O 147 (In4) 3.02 0.31 0.29", "O 84 (In2Ga, was In2GaZn) 3.19 0.22 -0.07", "O 159 (In2GaZn) 3.35 0.07 -0.13", "O 83 (In2Ga2) 3.39 0.45 0.56", "O 76 (GaZn3) 3.51 0.76 0.27", "Zn 62 (4 O) 3.62 0.38 0.55", "Ga 42 (4 O) 3.66 0.38 0.16", "O 90 (In2Zn2, was InZn3) 3.72 0.22 0.19", "Zn 56 (4 O, was 5 O) 3.72 0.00 -0.02", "In 34 (6 O) 3.76 0.11 0.27", "Zn 70 (4 O) 3.78 -0.13 -0.21", "In 9 (6 O) 3.84 -0.21 0.39", "In 18 (6 O) 3.95 0.11 -0.09"]}, "initial-state_shifts_in_r²SCAN_of_the_cell's_98_O": {"mean_change_from_the_perfect_film_of_the_13_within_4_Å_eV": 0.21, "greatest_eV": {"here": 1.08, "at_the_same_sites_in_the_perfect_film": 0.96}, "number_over_+0.8_eV": {"here": 2, "at_the_same_sites_in_the_perfect_film": 1}}, "rough_addition_to_the_shifts_beside_the_defect_if_it_were_alone,_with_no_background_or_free_carriers,_as_a_point_charge_in_the_film's_calculated_static_permittivity_eV": 0.19, "mean_seconds_for_one_hole_on_16_vCPUs,_with_the_last_two_starting_from_r²SCAN's_orbitals": {"the start in PBEsol": 198, "r²SCAN": 328, "LAK": 386, "HSE06": 2547}, "run_times": ["r²SCAN ground state, with core levels and field gradients, in VASP, 2 runs (171 atoms): 623 to 676 s each on 16 vCPUs (AMD EPYC, Intel Xeon).", "single points with a core hole in r²SCAN, then LAK, then HSE06, in VASP, 2 runs (171 atoms): 3,441 to 3,480 s each on 16 vCPUs (AMD EPYC).", "LAK ground state, with core levels and field gradients, in VASP (171 atoms): 972 s on 16 vCPUs (AMD EPYC).", "HSE06 ground state, with core levels and field gradients, in VASP (171 atoms): 2,825 s on 16 vCPUs (Intel Xeon)."]}